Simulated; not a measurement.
{"material": "amorphous Si₁₆Se₇₃Te₁₁", "family": "selector and phase-change alloys", "design": {"base": "Se", "second": "Te", "second_percent": 11, "third": "Si", "third_percent": 16, "fourth": null, "fourth_percent": 0}, "nominal_atomic_percent": {"Se": 73.0, "Si": 16.0, "Te": 11.0}, "method": "A learned potential (a NEP) cooled 6 melts of about 100 atoms (starting temperature 1200 K) at 0.7 K/ps, under 0.3 GPa, and another, PET-MAD, annealed them. r²SCAN+rVV10 then relaxed each glass's atoms and volume at 0 K. The melts were cooled under a load, which was chosen to bring six trial glasses near their measured densities. So fast a quench leaves more disorder than a real glass has, and the composition may really crystallise or unmix. The cells were relaxed in r²SCAN+rVV10 at one k-point, without spin, first by VASP and then more tightly by our DFT code, which moved a cell's atoms by up to 1.00 Å. The density, the neighbours, the spectrum and HSE06's levels are our DFT code's, of the cells as it left them. The moduli, the formation energy and any dielectric constant are VASP's, of the cells as VASP had left them. A cell counts as relaxed if no force is over 0.15 eV/Å. A learned potential proposes how the ions follow a strain or a field, and directions in which it slides are pinned. That can leave one cell's modulus a fifth too high. The moduli are Voigt's averages, an upper bound. Neighbours are counted within 0.4 Å of the sum of their covalent radii but not across four-membered rings, and their means are over the atoms. The mean bond length averages each kind of bond's median. The formation energy is from the elements' crystals and molecules, whose runs had their own cutoff and k-meshes, with no correction. The electrons' responses are plain r²SCAN's. The spectrum is our DFT code's, of independent electrons on a 2×2×2 mesh, with the empty bands raised by HSE06's shift. Tauc's line is fitted where α is 100,000 to 400,000 per cm. The index is at 1550 nm, from that spectrum alone. The index leaves out the defects' absorption, below the Tauc gap or under 0.25 eV in r²SCAN. From that cut up to the foot of the range of Tauc's fit, or to 0.2 eV above the cut if that is higher, ε₂ is capped by a curve of Tauc's form, (1 − cut/E)², which is scaled to meet the spectrum there, so that ε₂ falls to zero with no step. That shape is a choice. The index's standard error holds the cut and the cap still. A nearly gapless cell's index can be a fifth from the others'. The gap between a cell's HSE06 levels is left out where its gap at Γ in r²SCAN+rVV10 is under 0.25 eV, as such a cell may have a lower state with spin. In plain r²SCAN the mean gap of the cells whose HSE06 gaps are given is 0.57 eV at Γ, but 0.47 eV on the spectrum's mesh, so a gap at Γ can overstate a cell's band gap.", "check_against_measurements": {"summary": "Against measurements on chalcogenide films and glasses, this method's mean error, and its root-mean-square error in a change, were: density 3% low and 4% (32 cases, and 1 with no value); Young's modulus 14% low and 20% (32 cases); index 7% high and 11% (18 cases); dielectric constant κ 4% high and 24% (8 cases, and 2 with no value); Tauc gap 22% low and 29% (27 cases). Over amorphous materials of all sorts, they were 1% high and 2% for 50 bond lengths, and 1% high and 13% for 53 coordination numbers. Between like materials the Tauc gap did no better than predicting no change. There were too few cases to judge dielectric constant κ. No formation energy or thermal conductivity was compared. The check didn't have the cap on the spectrum, or our DFT code's relaxation, spectra and levels, so the errors with those are untested.", "properties": {"density": {"bar": "met", "least_change_taken_as_resolved": "10%"}, "Young's modulus": {"bar": "missed, with an error in a change of 20%, against a bar of 13% and 44% for predicting no change", "least_change_taken_as_resolved": "22%"}, "refractive index": {"bar": "missed, with an error in a change of 11%, against a bar of 3.5% and 22% for predicting no change", "least_change_taken_as_resolved": "13%"}, "mean bond length": {"bar": "missed, with an error in a change of 2.7% among films, against a bar of 2% and 22% for predicting no change", "least_change_taken_as_resolved": "4%"}, "mean coordination number": {"bar": "missed, with an error in a change of 13% (15% among films), against a bar of 10% and 69% for predicting no change", "least_change_taken_as_resolved": "17%"}}, "failed": {"Tauc gap, between like materials": "an error in a change of 29%, against a bar of 9% and 24% for predicting no change"}}, "density_g_per_cm3": {"mean": 4.063, "standard_error": 0.023, "cells": 6}, "youngs_modulus_gpa": null, "refractive_index": {"mean": 2.59, "standard_error": 0.016, "cells": 6}, "tauc_gap_ev": {"mean": 1.354, "standard_error": 0.037, "cells": 6}, "mean_coordination": {"mean": 2.333, "standard_error": 0.007, "cells": 6}, "mean_bond_length_angstrom": {"mean": 2.366, "standard_error": 0.001, "cells": 6}, "formation_energy_ev_per_atom": {"mean": -0.143, "standard_error": 0.002, "cells": 6}, "reuss_lower_bound_on_youngs_modulus_gpa": null, "neighbours": {"Se": {"Se": {"number": 0.836, "median_distance_angstrom": 2.367}, "Si": {"number": 0.877, "median_distance_angstrom": 2.29}, "Te": {"number": 0.283, "median_distance_angstrom": 2.572}}, "Si": {"Se": {"number": 4.0, "median_distance_angstrom": 2.29}}, "Te": {"Se": {"number": 1.879, "median_distance_angstrom": 2.572}, "Te": {"number": 0.242, "median_distance_angstrom": 2.798}}}, "spectrum": {"note": "Near and below the gap it includes the defect states that so fast a quench leaves. There one cell's transition can dominate, and so coarse a mesh can exaggerate it.", "photon_energy_ev": [0.4, 0.9, 1.4, 1.9, 2.4, 2.9, 3.4, 3.9, 4.4], "epsilon_2": [0.0, 2.28, 0.737, 1.645, 3.516, 5.337, 6.315, 6.61, 5.921]}, "each_cells_hse06_gap_between_levels_at_gamma_ev": [1.706, 0.502, null, 0.335, 0.445, 1.262], "hse06_shift_of_the_spectrum_ev": 0.477, "each_cells_refractive_index": [2.585, 2.649, 2.618, 2.577, 2.567, 2.543], "notes_on_the_results": {"why_null": "Values of youngs_modulus_gpa and reuss_lower_bound_on_youngs_modulus_gpa that aren't known to be sound are left out.", "remarks": ["Cell 2 gave no response to a field. As VASP had left it, its ε∞ was very uneven or far too large, as a level in the gap can make it, and is left out.", "Cell 3 gave no response to a field. As VASP had left it, its gap in r²SCAN is under 0.25 eV, which is too narrow for a finite field.", "Cell 4 gave no response to a field. As VASP had left it, its gap in r²SCAN is under 0.25 eV, which is too narrow for a finite field.", "HSE06's highest filled and lowest empty levels at Γ may be a defect's.", "HSE06's shift is how much further apart it puts the six levels on each side of the gap, on average, than r²SCAN does.", "Tauc's line is fitted to the cells' mean r²SCAN spectrum of independent electrons, raised by HSE06's shift, where α is 100,000 to 400,000 cm⁻¹.", "The cells that have a spectrum have a mean density of 4.063 g/cm³.", "The index depends on the place and the shape of its cut. With a linear ramp from 0.2 eV below the cut to 0.2 eV above it, in place of the cap, it would be 2.619."]}, "run_times": ["melt and quench on a learned NEP in LAMMPS, and an anneal on PET-MAD-S 1.6, 6 runs (100 atoms): 922 to 1,114 s each on 4 vCPUs (AMD EPYC).", "r²SCAN+rVV10 relaxation in our DFT code, 6 runs (100 atoms): 129 to 375 s each on 8 vCPUs (AMD EPYC).", "r²SCAN optical spectrum and HSE06 levels in our DFT code, 6 runs (100 atoms): 114 to 341 s each on 16 vCPUs (AMD EPYC, Intel Xeon)."]}